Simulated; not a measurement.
{"series": "Loss of X from PMe2X as a radical, in the gas", "what_changes": "the ligand X", "about": "These values are gathered from the members' own records, and the series may have further members that aren't given here. A pair of members is compared in the methods that have both. The methods disagree on it if two put it in opposite orders, each by more than any stated margin, and it's otherwise too close to tell if one is within that margin. Signs are counted likewise. A percentage is null where the mean size is within the margin. Agreement between methods doesn't show that they're right.", "quantities": [{"quantity": "the reaction's enthalpy at 298 K, in kJ/mol", "methods_and_checks": ["Single points, in Gaussian bases, on PBE0-D3(BJ) structures, with shared vibrational and spin–orbit terms. CCSD(T) is in a triple-zeta basis, with MP2's correction to quadruple zeta. A member may never have been made. The check that follows covers only the members that are marked as within it. On 36 measured main-group bond enthalpies (nearly all to H, halogens or alkyls, and none of them to Ga or In), ωB97M-V is off by a mean of 10 kJ/mol (3.1%), and passes the marks that were set beforehand."], "members": [{"member": "PHMe2 (X = H)", "note": "It's within the check.", "ωB97M-V": 336.0, "PBE0-D3(BJ)": 320.0, "r²SCAN-D4": 319.2, "ωB97M(2)": 336.5, "CCSD(T)": 333.8}, {"member": "PMe3 (X = Me)", "note": "It's within the check.", "ωB97M-V": 313.6, "PBE0-D3(BJ)": 300.7, "r²SCAN-D4": 281.7, "ωB97M(2)": 315.4, "CCSD(T)": 305.5}, {"member": "PMe2Et (X = Et)", "note": "It's within the check.", "ωB97M-V": 301.1, "PBE0-D3(BJ)": 286.1, "r²SCAN-D4": 267.0, "ωB97M(2)": 305.0, "CCSD(T)": 297.1}, {"member": "PMe2(nPr) (X = nPr, propyl)", "note": "It's within the check.", "ωB97M-V": 303.0, "PBE0-D3(BJ)": 288.0, "r²SCAN-D4": 269.1, "ωB97M(2)": 307.1, "CCSD(T)": 299.3}, {"member": "PMe2(iPr) (X = iPr, isopropyl)", "note": "It's within the check.", "ωB97M-V": 290.9, "PBE0-D3(BJ)": 273.0, "r²SCAN-D4": 254.4, "ωB97M(2)": 296.8, "CCSD(T)": 290.4}, {"member": "PMe2(iBu) (X = iBu, isobutyl)", "note": "It's within the check.", "ωB97M-V": 304.1, "PBE0-D3(BJ)": 289.0, "r²SCAN-D4": 269.8, "ωB97M(2)": 307.6, "CCSD(T)": 299.7}, {"member": "PMe2(tBu) (X = tBu, tert-butyl)", "note": "It's within the check.", "ωB97M-V": 279.2, "PBE0-D3(BJ)": 257.7, "r²SCAN-D4": 239.1, "ωB97M(2)": 286.1, "CCSD(T)": 280.6}, {"member": "PMe2(CF3) (X = CF3, trifluoromethyl)", "note": "It's within the check.", "ωB97M-V": 327.9, "PBE0-D3(BJ)": 300.0, "r²SCAN-D4": 292.0, "ωB97M(2)": 324.8, "CCSD(T)": 317.8}, {"member": "PMe2(vinyl) (X = vinyl, vinyl)", "ωB97M-V": 349.4, "PBE0-D3(BJ)": 338.0, "r²SCAN-D4": 320.9, "ωB97M(2)": 353.2, "CCSD(T)": 344.0}, {"member": "PMe2Ph (X = Ph)", "ωB97M-V": 356.4, "PBE0-D3(BJ)": 341.7, "r²SCAN-D4": 322.2, "ωB97M(2)": 360.9, "CCSD(T)": 351.2}, {"member": "PMe2(SiH3) (X = SiH3, silyl)", "note": "It's within the check.", "ωB97M-V": 290.0, "PBE0-D3(BJ)": 277.7, "r²SCAN-D4": 264.3, "ωB97M(2)": 289.1, "CCSD(T)": 282.6}, {"member": "PMe2(SiMe3) (X = SiMe3, trimethylsilyl)", "note": "It's within the check.", "ωB97M-V": 305.8, "PBE0-D3(BJ)": 289.1, "r²SCAN-D4": 275.5, "ωB97M(2)": 303.7, "CCSD(T)": 298.6}, {"member": "PMe2F (X = F)", "note": "It's within the check.", "ωB97M-V": 505.7, "PBE0-D3(BJ)": 482.4, "r²SCAN-D4": 487.6, "ωB97M(2)": 500.7, "CCSD(T)": 495.5}, {"member": "PMe2Cl (X = Cl)", "note": "It's within the check.", "ωB97M-V": 361.8, "PBE0-D3(BJ)": 351.6, "r²SCAN-D4": 348.1, "ωB97M(2)": 356.9, "CCSD(T)": 347.2}, {"member": "PMe2Br (X = Br)", "note": "It's within the check.", "ωB97M-V": 290.5, "PBE0-D3(BJ)": 291.4, "r²SCAN-D4": 288.2, "ωB97M(2)": 297.0, "CCSD(T)": 290.1}, {"member": "PMe2I (X = I)", "note": "It's within the check.", "ωB97M-V": 221.5, "PBE0-D3(BJ)": 227.3, "r²SCAN-D4": 219.4, "ωB97M(2)": 231.2, "CCSD(T)": 226.0}, {"member": "PMe2(NCO) (X = NCO, isocyanato)", "ωB97M-V": 381.0, "PBE0-D3(BJ)": 373.8, "r²SCAN-D4": 360.6, "ωB97M(2)": 385.4, "CCSD(T)": 374.2}, {"member": "PMe2(NH2) (X = NH2, amido)", "ωB97M-V": 345.7, "PBE0-D3(BJ)": 329.0, "r²SCAN-D4": 314.4, "ωB97M(2)": 346.5, "CCSD(T)": 335.1}, {"member": "PMe2(NHMe) (X = NHMe, methylamido)", "ωB97M-V": 319.7, "PBE0-D3(BJ)": 301.7, "r²SCAN-D4": 285.1, "ωB97M(2)": 322.7, "CCSD(T)": 314.2}, {"member": "PMe2(NHtBu) (X = NHtBu, tert-butylamido)", "ωB97M-V": 322.7, "PBE0-D3(BJ)": 304.4, "r²SCAN-D4": 287.7, "ωB97M(2)": 325.4, "CCSD(T)": 316.3}, {"member": "PMe2(NMe2) (X = NMe2, dimethylamido)", "ωB97M-V": 295.2, "PBE0-D3(BJ)": 276.4, "r²SCAN-D4": 258.3, "ωB97M(2)": 300.0, "CCSD(T)": 292.8}, {"member": "PMe2(NEtMe) (X = NEtMe, ethylmethylamido)", "ωB97M-V": 293.3, "PBE0-D3(BJ)": 274.5, "r²SCAN-D4": 256.1, "ωB97M(2)": 297.8, "CCSD(T)": 291.2}, {"member": "PMe2(NEt2) (X = NEt2, diethylamido)", "ωB97M-V": 290.3, "PBE0-D3(BJ)": 271.8, "r²SCAN-D4": 252.5, "ωB97M(2)": 294.8, "CCSD(T)": 288.5}, {"member": "PMe2(NiPr2) (X = NiPr2, diisopropylamido)", "ωB97M-V": 291.4, "PBE0-D3(BJ)": 272.2, "r²SCAN-D4": 251.6, "ωB97M(2)": 293.3, "CCSD(T)": 285.5}, {"member": "PMe2(hmds) (X = hmds, bis(trimethylsilyl)amido)", "ωB97M-V": 345.7, "PBE0-D3(BJ)": 328.7, "r²SCAN-D4": 306.2, "ωB97M(2)": 348.8, "CCSD(T)": 342.7}, {"member": "PMe2(OH) (X = OH, hydroxo)", "ωB97M-V": 408.5, "PBE0-D3(BJ)": 388.7, "r²SCAN-D4": 384.7, "ωB97M(2)": 409.3, "CCSD(T)": 401.4}, {"member": "PMe2(OMe) (X = OMe, methoxo)", "ωB97M-V": 352.3, "PBE0-D3(BJ)": 328.8, "r²SCAN-D4": 320.7, "ωB97M(2)": 357.5, "CCSD(T)": 354.3}, {"member": "PMe2(OEt) (X = OEt, ethoxo)", "ωB97M-V": 353.3, "PBE0-D3(BJ)": 329.6, "r²SCAN-D4": 321.2, "ωB97M(2)": 358.9, "CCSD(T)": 356.5}, {"member": "PMe2(OiPr) (X = OiPr, isopropoxo)", "ωB97M-V": 362.6, "PBE0-D3(BJ)": 338.9, "r²SCAN-D4": 330.3, "ωB97M(2)": 367.1, "CCSD(T)": 363.3}, {"member": "PMe2(OtBu) (X = OtBu, tert-butoxo)", "ωB97M-V": 360.9, "PBE0-D3(BJ)": 337.5, "r²SCAN-D4": 328.5, "ωB97M(2)": 364.8, "CCSD(T)": 361.1}, {"member": "PMe2(OSiMe3) (X = OSiMe3, trimethylsiloxo)", "ωB97M-V": 421.2, "PBE0-D3(BJ)": 398.8, "r²SCAN-D4": 388.5, "ωB97M(2)": 424.6, "CCSD(T)": 421.3}, {"member": "PMe2(SH) (X = SH, sulfanyl)", "ωB97M-V": 297.1, "PBE0-D3(BJ)": 290.5, "r²SCAN-D4": 281.6, "ωB97M(2)": 296.2, "CCSD(T)": 287.1}, {"member": "PMe2(SMe) (X = SMe, methanethiolato)", "ωB97M-V": 281.6, "PBE0-D3(BJ)": 274.0, "r²SCAN-D4": 264.7, "ωB97M(2)": 282.9, "CCSD(T)": 275.5}], "agreement": {"margin": 4.0, "all methods": {"on_each_member's_sign": {"agree": 33, "disagree": 0}, "on_each_pair's_order": {"agree": 434, "disagree": 36, "too_close_to_tell": 58}}, "PBE0-D3(BJ) against ωB97M-V": {"on_each_member's_sign": {"agree": 33, "disagree": 0}, "on_each_pair's_order": {"agree": 459, "disagree": 4, "too_close_to_tell": 65}, "mean_difference": -16.0, "mean_absolute_difference_as_percent_of_the_mean_size": 5.0, "mean_absolute_difference_in_changes_between_members_as_percent_of_their_mean_size": 14.2}, "r²SCAN-D4 against ωB97M-V": {"on_each_member's_sign": {"agree": 33, "disagree": 0}, "on_each_pair's_order": {"agree": 456, "disagree": 18, "too_close_to_tell": 54}, "mean_difference": -28.7, "mean_absolute_difference_as_percent_of_the_mean_size": 8.7, "mean_absolute_difference_in_changes_between_members_as_percent_of_their_mean_size": 19.8}, "ωB97M(2) against ωB97M-V": {"on_each_member's_sign": {"agree": 33, "disagree": 0}, "on_each_pair's_order": {"agree": 474, "disagree": 0, "too_close_to_tell": 54}, "mean_difference": 2.68, "mean_absolute_difference_as_percent_of_the_mean_size": 1.1, "mean_absolute_difference_in_changes_between_members_as_percent_of_their_mean_size": 6.7}, "CCSD(T) against ωB97M-V": {"on_each_member's_sign": {"agree": 33, "disagree": 0}, "on_each_pair's_order": {"agree": 475, "disagree": 2, "too_close_to_tell": 51}, "mean_difference": -4.21, "mean_absolute_difference_as_percent_of_the_mean_size": 1.5, "mean_absolute_difference_in_changes_between_members_as_percent_of_their_mean_size": 9.4}}}, {"quantity": "the length of the bond that breaks, in Å", "methods_and_checks": ["Relaxed in PBE0-D3(BJ), in the DFT code. On 33 measured gas-phase bond lengths, PBE0-D3(BJ) is off by a mean of 0.009 Å (0.5%), and passes the marks that were set beforehand."], "members": [{"member": "PHMe2 (X = H)", "PBE0-D3(BJ)": 1.421}, {"member": "PMe3 (X = Me)", "PBE0-D3(BJ)": 1.839}, {"member": "PMe2Et (X = Et)", "PBE0-D3(BJ)": 1.847}, {"member": "PMe2(nPr) (X = nPr, propyl)", "PBE0-D3(BJ)": 1.847}, {"member": "PMe2(iPr) (X = iPr, isopropyl)", "PBE0-D3(BJ)": 1.859}, {"member": "PMe2(iBu) (X = iBu, isobutyl)", "PBE0-D3(BJ)": 1.849}, {"member": "PMe2(tBu) (X = tBu, tert-butyl)", "PBE0-D3(BJ)": 1.879}, {"member": "PMe2(CF3) (X = CF3, trifluoromethyl)", "PBE0-D3(BJ)": 1.881}, {"member": "PMe2(vinyl) (X = vinyl, vinyl)", "PBE0-D3(BJ)": 1.808}, {"member": "PMe2Ph (X = Ph)", "PBE0-D3(BJ)": 1.829}, {"member": "PMe2(SiH3) (X = SiH3, silyl)", "PBE0-D3(BJ)": 2.246}, {"member": "PMe2(SiMe3) (X = SiMe3, trimethylsilyl)", "PBE0-D3(BJ)": 2.259}, {"member": "PMe2F (X = F)", "PBE0-D3(BJ)": 1.62}, {"member": "PMe2Cl (X = Cl)", "PBE0-D3(BJ)": 2.078}, {"member": "PMe2Br (X = Br)", "PBE0-D3(BJ)": 2.245}, {"member": "PMe2I (X = I)", "PBE0-D3(BJ)": 2.461}, {"member": "PMe2(NCO) (X = NCO, isocyanato)", "PBE0-D3(BJ)": 1.717}, {"member": "PMe2(NH2) (X = NH2, amido)", "PBE0-D3(BJ)": 1.705}, {"member": "PMe2(NHMe) (X = NHMe, methylamido)", "PBE0-D3(BJ)": 1.7}, {"member": "PMe2(NHtBu) (X = NHtBu, tert-butylamido)", "PBE0-D3(BJ)": 1.703}, {"member": "PMe2(NMe2) (X = NMe2, dimethylamido)", "PBE0-D3(BJ)": 1.705}, {"member": "PMe2(NEtMe) (X = NEtMe, ethylmethylamido)", "PBE0-D3(BJ)": 1.701}, {"member": "PMe2(NEt2) (X = NEt2, diethylamido)", "PBE0-D3(BJ)": 1.694}, {"member": "PMe2(NiPr2) (X = NiPr2, diisopropylamido)", "PBE0-D3(BJ)": 1.692}, {"member": "PMe2(hmds) (X = hmds, bis(trimethylsilyl)amido)", "PBE0-D3(BJ)": 1.724}, {"member": "PMe2(OH) (X = OH, hydroxo)", "PBE0-D3(BJ)": 1.664}, {"member": "PMe2(OMe) (X = OMe, methoxo)", "PBE0-D3(BJ)": 1.656}, {"member": "PMe2(OEt) (X = OEt, ethoxo)", "PBE0-D3(BJ)": 1.654}, {"member": "PMe2(OiPr) (X = OiPr, isopropoxo)", "PBE0-D3(BJ)": 1.653}, {"member": "PMe2(OtBu) (X = OtBu, tert-butoxo)", "PBE0-D3(BJ)": 1.654}, {"member": "PMe2(OSiMe3) (X = OSiMe3, trimethylsiloxo)", "PBE0-D3(BJ)": 1.647}, {"member": "PMe2(SH) (X = SH, sulfanyl)", "PBE0-D3(BJ)": 2.125}, {"member": "PMe2(SMe) (X = SMe, methanethiolato)", "PBE0-D3(BJ)": 2.112}]}]}